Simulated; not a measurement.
{"formula": "Li2O2", "space_group": "Pnma", "property": "large polarons", "method": {"name": "r²SCAN, by Fröhlich's model and Feynman's solution of it, from the band masses, the Born charges and the vibrations at Γ", "program": "dft", "known_error": "In our tests on six simple semiconductors and halides, the electrons' coupling lay within 20% of the value that follows from measurements in five (listed by Devreese, arXiv:cond-mat/0004497) and was half of it in CuCl (whose measured phonon we took from memory), and holes, edges of d or f bands and compounds of Pb, Bi or Po weren't tested."}, "notes": ["Masses are in electron masses, at the polar phonons' energy from each band edge, and α is the Fröhlich coupling. The model leaves out short-range forces, which can trap a carrier whatever its α.", "Here k is in the reciprocal vectors of the cell that is given.", "The remaining notes are on the crystal's structure and ground state.", "The gap in r²SCAN is typically 20 to 30% too narrow, by our tests."], "caution": "Some of these results are doubtful; see the notes after them.", "structure": {"cell": {"a": 5.306, "b": 3.955, "c": 6.134}, "sites": [["Li", "4c", 0.0693, 0.25, 0.1373], ["Li", "4c", 0.0981, 0.25, 0.6104], ["O", "8d", 0.2489, 0.5588, 0.3765]], "relaxed_in": "r²SCAN", "starting_structure": "a calculated one from the Alexandria database"}, "values": {"electron_frohlich_coupling": 4.8, "electron_polaron_binding_meV": 400, "electron_polaron_mass_m_e": null, "hole_frohlich_coupling": 5.05, "hole_polaron_binding_meV": 410, "hole_polaron_mass_m_e": null, "mean_longitudinal_polar_phonon_meV": 74}, "ground_state": {"method": "r²SCAN", "program": "dft", "energy_above_hull_meV_per_atom": 15, "magnetic_order": "none"}, "notes_on_the_results": {"notes": ["ε∞ is 2.74 and ε₀ is 8.47, and 1/ε∞ − 1/ε₀, as a mean over directions, is 0.248. The longitudinal polar modes that screen most lie between 56 and 85 meV.", "Electrons, at the zone-boundary point k = (0, 0.5, 0): the conductivity mass is 0.86, and α uses ⟨√m⟩² = 1.9, over 2 bands. Summed over the polar modes, α is 4.80, and with a mean phonon of 78 meV the length √(ħ/2mω) is 5.0 Å. The polaron is bound by 400 meV, and its mass is 62. With the band's anisotropy, the coupling is taken to add to the polaron's mass as α = 9.23 would in a round band. The bands' mixing, which is left out, would make the polaron heavier. By direction and band, the masses run from about 0.27 to 52 or more, so one mass stands for them only roughly. The polaron's mass counts as no value, since at so strong a coupling it rises steeply with any error in α, and the carrier may trap itself.", "Holes, at Γ: the conductivity mass is 2.2, and α uses ⟨√m⟩² = 2.2, over 2 bands. Summed over the polar modes, α is 5.05, and with a mean phonon of 75 meV the length √(ħ/2mω) is 4.8 Å. The polaron is bound by 410 meV, and its mass is 12. With the band's anisotropy, the coupling is taken to add to the polaron's mass as α = 5.69 would in a round band. The bands' mixing, which is left out, would make the polaron heavier. By direction and band, the masses run from about 0.91 to 5.6 or more, so one mass stands for them only roughly. The polaron's mass counts as no value, since at so strong a coupling it rises steeply with any error in α, and the carrier may trap itself.", "The remaining notes are on the crystal's structure and ground state.", "The crystal lies 15 meV per atom above another structure of this formula, one from the Materials Project in space group P6_3/mmc."]}, "run_times": {"this_property": ["r²SCAN DFPT Γ-point phonons, permittivity and Born charges with their ground state (16 atoms, 72 k-points, further k-points of its own for the field's response): 33 s on 16 vCPUs (Intel Xeon).", "r²SCAN single point with band energies, 2 runs (16 atoms, 72 k-points, bands at 56 k-points): 9 s each on 4 vCPUs (Intel Xeon).", "Together these used 10 vCPU-minutes."]}}